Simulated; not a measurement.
{"formula": "Y4RuPt3", "space_group": "P4/mmm", "property": "relaxed structure and formation energy", "method": {"name": "r²SCAN", "program": "our DFT code", "known_error": "On alloys and other crystals with few anions or none in our tests, it missed measured formation enthalpies by 0.05 eV per atom and volumes by 1.5% on average. Its competing phases and elements may have used any of our builds. Put on one zero, their energies agreed within 0.13 meV per atom in nine of ten, but about one magnetic run in fifty ended in another state."}, "notes": ["A learned potential took the relaxation's first steps, and DFT finished it. No distortion of lower symmetry was looked for, except any that an order of spins or orbitals brings, so the crystal may be unstable against one.", "The values with spin–orbit coupling rest on a further run, with no atom moved. All the others leave it out. In our tests on six compounds, our DFT code and VASP differed by 0.01 eV per atom on average in the coupling's effect on the formation energy.", "The hull is built from a list of measured and predicted phases of these elements, in the same method. Most of those were relaxed by a learned potential and then loosely by DFT, which in a few left the potential's cell as it was.", "In our tests the cohesive energies of 22 transition metals missed by 0.4 eV per atom on average, and a compound carries its elements' errors in proportion.", "The states at the Fermi level are averaged over about 0.1 eV.", "A label such as Y1 counts that element's sites, in the structure's order.", "The formation energy is relative to hcp Y (ferromagnetic in r²SCAN, unlike the real metal; the moments lower that metal by about 40 meV per Y atom), hcp Ru and fcc Pt.", "Our list of phases has no other structure of this formula, so none was compared."], "structure": {"cell": {"a": 3.45, "c": 13.898}, "sites": [["Y", "2g", 0, 0, 0.1197], ["Y", "2g", 0, 0, 0.373], ["Ru", "1c", 0.5, 0.5, 0], ["Pt", "1d", 0.5, 0.5, 0.5], ["Pt", "2h", 0.5, 0.5, 0.2478]], "relaxed_in": "r²SCAN", "before_relaxation": {"source": "a calculated one from the Alexandria database", "space_group": "P4/mmm", "cell": {"a": 3.46, "c": 14.036}, "sites": [["Y", "2g", 0, 0, 0.1195], ["Y", "2g", 0, 0, 0.3728], ["Ru", "1c", 0.5, 0.5, 0], ["Pt", "1d", 0.5, 0.5, 0.5], ["Pt", "2h", 0.5, 0.5, 0.2478]]}}, "values": {"formation_energy_eV_per_atom": -1.061, "energy_above_hull_meV_per_atom": 40, "cohesive_energy_eV_per_atom": 6.04, "band_gap_eV": 0.0, "states_at_fermi_level_per_eV_per_atom": 0.41, "unenhanced_sommerfeld_coefficient_mJ_per_K2_per_mol_of_atoms": 0.96, "density_g_per_cm3": 10.46, "volume_Å3_per_atom": 20.67, "magnetic_order": "none", "formation_energy_with_spin_orbit_eV_per_atom": -1.03, "band_gap_with_spin_orbit_eV": 0.0, "states_at_fermi_level_with_spin_orbit_per_eV_per_atom": 0.43, "dimensions_of_bonding": 3, "is_polar": false, "nearest_neighbours_Å": {"Y–Ru": 2.95, "Y–Pt": 3.0}, "neighbours": {"Y1": "4 Ru at 2.95 Å, 4 Pt at 3.02 Å and 6 Y (1 at 3.33, 4 at 3.45 and 1 at 3.52 Å)", "Y2": "8 Pt (4 at 3.00 and 4 at 3.01 Å) and 6 Y (4 at 3.45, 1 at 3.52 and 1 at 3.53 Å)", "Ru": "8 Y at 2.95 Å, 2 Pt at 3.44 Å and 4 Ru at 3.45 Å", "Pt1": "8 Y at 3.01 Å and 6 Pt (4 at 3.45 and 2 at 3.50 Å)", "Pt2": "8 Y (4 at 3.00 and 4 at 3.02 Å), 1 Ru at 3.44 Å and 5 Pt (4 at 3.45 and 1 at 3.50 Å)"}, "lowest_mixture_of_other_formulas": [{"formula": "YPt", "space_group": "Pnma", "share_of_atoms": 0.5, "formation_energy_eV_per_atom": -1.351, "structure_is_from": "the Materials Project"}, {"formula": "Y2RuPt", "space_group": "P4/mmm", "share_of_atoms": 0.5, "formation_energy_eV_per_atom": -0.85, "structure_is_from": "Alexandria"}], "energy_above_that_mixture_meV_per_atom": 40}, "notes_on_the_results": {"notes": ["No lower state came from starting with parallel spins."]}, "run_times": {"relaxation_and_ground_state": ["The learned potential PET-MAD, first guess at the structure, which DFT may not use (8 atoms): 12 s on 4 vCPUs (AMD EPYC).", "Our DFT code, r²SCAN single point, 5 runs (8 atoms): from 7 s (196 k-points, light settings) to 17 s (588 k-points) on 4 vCPUs (AMD EPYC), summing to 57 s.", "Our DFT code, r²SCAN relaxation (8 atoms, 256 k-points, 4 steps): 17 s on 4 vCPUs (AMD EPYC).", "Our DFT code, r²SCAN single point with band energies (8 atoms, 256 k-points, bands at 145 k-points): 19 s on 4 vCPUs (AMD EPYC).", "Our DFT code, r²SCAN single point with density of states (8 atoms, 144 k-points, 1,152-point k-mesh for the density of states): 17 s on 4 vCPUs (AMD EPYC).", "Our DFT code, r²SCAN+SOC single point with density of states (8 atoms, 144 k-points, 1,152-point k-mesh for the density of states): 19 s on 16 vCPUs (AMD EPYC).", "Together these used 13 vCPU-minutes."]}}